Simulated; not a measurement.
{"series": "Ions by the loss of Cl from GeHMeₙCl, in the gas", "what_changes": "the number of Me ligands, n", "about": "These values are gathered from the members' own records, and the series may have further members that aren't given here. A pair of members is compared in the methods that have both. The methods disagree on it if two put it in opposite orders, each by more than any stated margin, and it's otherwise too close to tell if one is within that margin. Signs are counted likewise. A percentage is null where the mean size is within the margin. Agreement between methods doesn't show that they're right.", "quantities": [{"quantity": "the threshold at 0 K of dissociative attachment, with the electron on what is lost, in eV", "methods_and_checks": ["A threshold is the least energy that an electron has to bring for the parts at rest, with no barrier or resonance calculated, and a negative one means that the step gives out energy. Single points in PySCF, in a triple-zeta basis with diffuse functions (quadruple zeta for CCSD(T)), on ωB97X-D3(BJ) structures, with a shared spin–orbit shift and, unless the value is vertical, zero-point energy. A member may never have been made. Each ion has the lowest form that any start reached. Other isomers weren't searched for, and may lie lower. Thresholds of attachment aren't checked against measurements."], "members": [{"member": "e⁻ + GeHCl → GeH + Cl⁻", "ωB97M-V": 0.45, "PBE0-D3(BJ)": 0.52, "r²SCAN-D4": 0.5, "B2GP-PLYP-D3(BJ)": 0.49, "CCSD(T)": 0.45}, {"member": "e⁻ + GeHMeCl → GeHMe + Cl⁻", "ωB97M-V": -0.52, "PBE0-D3(BJ)": -0.3, "r²SCAN-D4": -0.24, "B2GP-PLYP-D3(BJ)": -0.4, "CCSD(T)": -0.48}, {"member": "e⁻ + GeHMe2Cl → GeHMe2 + Cl⁻", "ωB97M-V": 0.8, "PBE0-D3(BJ)": 0.82, "r²SCAN-D4": 0.76, "B2GP-PLYP-D3(BJ)": 0.85, "CCSD(T)": 0.86}], "agreement": {"margin": 0.05, "all methods": {"on_each_member's_sign": {"agree": 3, "disagree": 0}, "on_each_pair's_order": {"agree": 3, "disagree": 0}}, "PBE0-D3(BJ) against ωB97M-V": {"on_each_member's_sign": {"agree": 3, "disagree": 0}, "on_each_pair's_order": {"agree": 3, "disagree": 0}, "mean_difference": 0.103, "mean_absolute_difference_as_percent_of_the_mean_size": 17.5, "mean_absolute_difference_in_changes_between_members_as_percent_of_their_mean_size": 15.2}, "r²SCAN-D4 against ωB97M-V": {"on_each_member's_sign": {"agree": 3, "disagree": 0}, "on_each_pair's_order": {"agree": 3, "disagree": 0}, "mean_difference": 0.0967, "mean_absolute_difference_as_percent_of_the_mean_size": 20.9, "mean_absolute_difference_in_changes_between_members_as_percent_of_their_mean_size": 24.2}, "B2GP-PLYP-D3(BJ) against ωB97M-V": {"on_each_member's_sign": {"agree": 3, "disagree": 0}, "on_each_pair's_order": {"agree": 3, "disagree": 0}, "mean_difference": 0.07, "mean_absolute_difference_as_percent_of_the_mean_size": 11.9, "mean_absolute_difference_in_changes_between_members_as_percent_of_their_mean_size": 6.1}, "CCSD(T) against ωB97M-V": {"on_each_member's_sign": {"agree": 3, "disagree": 0}, "on_each_pair's_order": {"agree": 3, "disagree": 0}, "mean_difference": 0.0333, "mean_absolute_difference_as_percent_of_the_mean_size": 5.6, "mean_absolute_difference_in_changes_between_members_as_percent_of_their_mean_size": 4.5}}}, {"quantity": "the threshold at 0 K of dissociative ionisation, in eV", "methods_and_checks": ["A threshold is the least energy that an electron has to bring for the parts at rest, with no barrier or resonance calculated, and a negative one means that the step gives out energy. Single points in PySCF, in a triple-zeta basis with diffuse functions (quadruple zeta for CCSD(T)), on ωB97X-D3(BJ) structures, with a shared spin–orbit shift and, unless the value is vertical, zero-point energy. A member may never have been made. Each ion has the lowest form that any start reached. Other isomers weren't searched for, and may lie lower. The check that follows covers only the members that are marked as within it. On 16 measured thresholds of dissociative ionisation (of halomethanes, three hydrides and three carbonyls), ωB97M-V is off by a mean of 0.25 eV (2.1%), which passes the limit of 3% that was set beforehand, as do its trends."], "members": [{"member": "e⁻ + GeHCl → GeH⁺ + Cl + 2 e⁻", "ωB97M-V": 11.71, "PBE0-D3(BJ)": 11.88, "r²SCAN-D4": 12.07, "B2GP-PLYP-D3(BJ)": 11.73, "CCSD(T)": 11.75}, {"member": "e⁻ + GeHMeCl → GeHMe⁺ (rearranged) + Cl + 2 e⁻", "note": "GeHMe⁺ has 1 stretched or broken Ge–H bond (2.23 Å) and 1 new C–H contact at a bonding distance (1.11 Å). So this value isn't comparable with an intact ion's.", "ωB97M-V": 11.2, "PBE0-D3(BJ)": 11.39, "r²SCAN-D4": 11.61, "B2GP-PLYP-D3(BJ)": 11.29, "CCSD(T)": 11.36}, {"member": "e⁻ + GeHMe2Cl → GeHMe2⁺ + Cl + 2 e⁻", "ωB97M-V": 11.07, "PBE0-D3(BJ)": 11.08, "r²SCAN-D4": 11.17, "B2GP-PLYP-D3(BJ)": 11.06, "CCSD(T)": 11.16}], "agreement": {"margin": 0.05, "all methods": {"on_each_member's_sign": {"agree": 3, "disagree": 0}, "on_each_pair's_order": {"agree": 3, "disagree": 0}}, "PBE0-D3(BJ) against ωB97M-V": {"on_each_member's_sign": {"agree": 3, "disagree": 0}, "on_each_pair's_order": {"agree": 3, "disagree": 0}, "mean_difference": 0.123, "mean_absolute_difference_as_percent_of_the_mean_size": 1.1, "mean_absolute_difference_in_changes_between_members_as_percent_of_their_mean_size": 28.1}, "r²SCAN-D4 against ωB97M-V": {"on_each_member's_sign": {"agree": 3, "disagree": 0}, "on_each_pair's_order": {"agree": 3, "disagree": 0}, "mean_difference": 0.29, "mean_absolute_difference_as_percent_of_the_mean_size": 2.6, "mean_absolute_difference_in_changes_between_members_as_percent_of_their_mean_size": 48.4}, "B2GP-PLYP-D3(BJ) against ωB97M-V": {"on_each_member's_sign": {"agree": 3, "disagree": 0}, "on_each_pair's_order": {"agree": 3, "disagree": 0}, "mean_difference": 0.0333, "mean_absolute_difference_as_percent_of_the_mean_size": 0.4, "mean_absolute_difference_in_changes_between_members_as_percent_of_their_mean_size": 15.6}, "CCSD(T) against ωB97M-V": {"on_each_member's_sign": {"agree": 3, "disagree": 0}, "on_each_pair's_order": {"agree": 3, "disagree": 0}, "mean_difference": 0.0967, "mean_absolute_difference_as_percent_of_the_mean_size": 0.9, "mean_absolute_difference_in_changes_between_members_as_percent_of_their_mean_size": 18.8}}}, {"quantity": "the threshold at 0 K of dissociative attachment, with the electron on what remains, in eV", "methods_and_checks": ["A threshold is the least energy that an electron has to bring for the parts at rest, with no barrier or resonance calculated, and a negative one means that the step gives out energy. Single points in PySCF, in a triple-zeta basis with diffuse functions (quadruple zeta for CCSD(T)), on ωB97X-D3(BJ) structures, with a shared spin–orbit shift and, unless the value is vertical, zero-point energy. A member may never have been made. Each ion has the lowest form that any start reached. Other isomers weren't searched for, and may lie lower. Thresholds of attachment aren't checked against measurements."], "members": [{"member": "e⁻ + GeHCl → GeH⁻ + Cl", "ωB97M-V": 2.97, "PBE0-D3(BJ)": 2.82, "r²SCAN-D4": 2.72, "B2GP-PLYP-D3(BJ)": 2.92, "CCSD(T)": 2.82}, {"member": "e⁻ + GeHMeCl → GeHMe⁻ + Cl", "ωB97M-V": 2.36, "PBE0-D3(BJ)": 2.39, "r²SCAN-D4": 2.38, "B2GP-PLYP-D3(BJ)": 2.38, "CCSD(T)": 2.28}, {"member": "e⁻ + GeHMe2Cl → GeHMe2⁻ + Cl", "ωB97M-V": 3.11, "PBE0-D3(BJ)": 3.17, "r²SCAN-D4": 3.14, "B2GP-PLYP-D3(BJ)": 3.16, "CCSD(T)": 3.09}], "agreement": {"margin": 0.05, "all methods": {"on_each_member's_sign": {"agree": 3, "disagree": 0}, "on_each_pair's_order": {"agree": 3, "disagree": 0}}, "PBE0-D3(BJ) against ωB97M-V": {"on_each_member's_sign": {"agree": 3, "disagree": 0}, "on_each_pair's_order": {"agree": 3, "disagree": 0}, "mean_difference": -0.02, "mean_absolute_difference_as_percent_of_the_mean_size": 2.8, "mean_absolute_difference_in_changes_between_members_as_percent_of_their_mean_size": 28.0}, "r²SCAN-D4 against ωB97M-V": {"on_each_member's_sign": {"agree": 3, "disagree": 0}, "on_each_pair's_order": {"agree": 3, "disagree": 0}, "mean_difference": -0.0667, "mean_absolute_difference_as_percent_of_the_mean_size": 3.6, "mean_absolute_difference_in_changes_between_members_as_percent_of_their_mean_size": 37.3}, "B2GP-PLYP-D3(BJ) against ωB97M-V": {"on_each_member's_sign": {"agree": 3, "disagree": 0}, "on_each_pair's_order": {"agree": 3, "disagree": 0}, "mean_difference": 0.00667, "mean_absolute_difference_as_percent_of_the_mean_size": 1.4, "mean_absolute_difference_in_changes_between_members_as_percent_of_their_mean_size": 13.3}, "CCSD(T) against ωB97M-V": {"on_each_member's_sign": {"agree": 3, "disagree": 0}, "on_each_pair's_order": {"agree": 3, "disagree": 0}, "mean_difference": -0.0833, "mean_absolute_difference_as_percent_of_the_mean_size": 3.0, "mean_absolute_difference_in_changes_between_members_as_percent_of_their_mean_size": 17.3}}}]}